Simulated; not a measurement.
{"formula": "Ca2Ni3PdSn4", "space_group": "P-4m2", "property": "orbital make-up of the electronic states", "method": {"name": "r²SCAN, with Löwdin's projections of the states", "program": "our DFT code", "known_error": "In our tests on 61 crystals, our DFT code and VASP agreed within 0.05 eV on a centre and 1 point on a share nine times in ten, but another choice of orbitals often changes a share by 10 to 60% of itself, and typically moves a centre by 0.1 eV, or by 0.3 for an early metal's d and 0.7 for a metal's p."}, "notes": ["Our DFT code projects the states on free atoms' orbitals, made orthogonal by Löwdin's method, and our own script averages over energy, so counts and shares are approximate.", "A shell's centre is the mean energy of the middle 80% of its filled states, over all its element's atoms, and its marks are the means around their 10% and 90% points. Its count includes its share of the bonds, so a formally empty shell has one too.", "Energies are from the Fermi level, and states are counted down to −12 eV, or −17 for Sn 5s and Sn 5p. A shell may have gaps between its marks, so its centre is a mean and needn't be a level. Weight in a distant band can pull a mark far out, and the centre too.", "Densities of states are of both spins, and are converged to about 5%, except beside narrow peaks and in dips. Those at the Fermi level are averaged over about 0.1 eV, so beside a steep edge they take in its tail.", "The rest of the states lies in shells that aren't named, such as most elements' outer s, or in no orbital, as between the atoms. Most metals' empty p shells aren't projected on, so their neighbours' counts and shares take in part of that weight.", "The empty d shell of Ca is projected on for the shares, and not for the counts.", "The d shell of Ca is wide enough to take in part of the neighbours' states, so its weight at the Fermi level can be too high.", "These states are calculated without spin–orbit coupling, which would split Sn 5p."], "values": {"filled_shells": {"Ni 3d": {"electrons_per_atom": 9.0, "centre_eV": -1.74, "lower_mark_eV": -2.8, "upper_mark_eV": -0.9}, "Pd 4d": {"electrons_per_atom": 9.4, "centre_eV": -3.45, "lower_mark_eV": -4.6, "upper_mark_eV": -1.9}, "Sn 5s": {"electrons_per_atom": 1.5, "centre_eV": -7.68, "lower_mark_eV": -9.7, "upper_mark_eV": -3.0}, "Sn 5p": {"electrons_per_atom": 3.1, "centre_eV": -2.95, "lower_mark_eV": -5.9, "upper_mark_eV": -0.5}}, "states_at_the_fermi_level_per_eV_per_atom": 0.5, "mean_states_per_eV_per_atom_in_ranges_from_the_fermi_level": {"−1.5 to 0 eV": 0.86, "−0.3 to 0 eV": 0.59, "0 to 0.3 eV": 0.47, "0 to 1.5 eV": 0.41}, "shares_at_the_fermi_level_percent": {"Sn 5p": 36, "Ni 3d": 32, "Ca 3d": 15, "Pd 4d": 5, "Sn 5s": 3, "the rest": 8}, "states_at_the_fermi_level_per_eV_per_atom_of_its_element": {"Ca 3d": 0.36, "Ni 3d": 0.54, "Pd 4d": 0.27, "Sn 5s": 0.037, "Sn 5p": 0.45}}, "structure": {"cell": {"a": 4.428, "c": 10.343}, "sites": [["Ca", "2g", 0, 0.5, 0.2459], ["Ni", "1a", 0, 0, 0], ["Ni", "2g", 0, 0.5, 0.6264], ["Pd", "1b", 0.5, 0.5, 0], ["Sn", "1c", 0.5, 0.5, 0.5], ["Sn", "1d", 0, 0, 0.5], ["Sn", "2g", 0, 0.5, 0.8676]], "relaxed_in": "r²SCAN", "starting_structure": "a calculated one from the Alexandria database"}, "ground_state": {"method": "r²SCAN", "program": "our DFT code", "energy_above_hull_meV_per_atom": 46, "magnetic_order": "none"}, "notes_on_the_results": {"notes": ["Within 1.5 eV of the Fermi level the density of states, per eV and atom and averaged over about 0.1 eV, is highest (2.26) at the lower end of that range. Within 1.5 eV of the Fermi level it is lowest (0.32) at the upper end of that range."]}, "run_times": {"this_property": ["Our DFT code, r²SCAN single point with density of states, 2 runs (10 atoms, 256 k-points, 1,575-point k-mesh for the density of states): 36 to 38 s each on 16 vCPUs (AMD EPYC).", "Of these, the runs added for the analysis of the shells (methods run: r²SCAN) used 9.6 vCPU-minutes.", "Of these, the runs added for the analysis of the Fermi level (methods run: r²SCAN) used 10 vCPU-minutes.", "A calculation may also rest on runs that weren't added for it."]}}